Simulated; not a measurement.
{"formula": "Pd3GaAs", "space_group": "Pmc2_1", "property": "optical response and colour of a metal", "method": {"name": "r²SCAN", "program": "dft", "known_error": "In our tests on 21 metals, its reflectance near 633 nm missed the measured one by 4 percentage points in the median, but by 19 to 28 in copper, TiN and AuAl₂, and in an earlier test by 38 in VN."}, "notes": ["The spectrum is that of independent particles, without local fields or spin–orbit coupling. The free electrons' damping isn't calculated, but taken as 0.1 eV. The transitions between bands are smeared by 0.1 eV, and their lifetimes, which would smooth peaks and dips, are left out.", "A reflectance is a flat surface's at normal incidence, and the colour is that of its mirror reflection in daylight. They and ε are means over polarisations. The film is free-standing and has that mean ε, and the sunlight is AM1.5G. The sphere is far smaller than the wavelength, and a value for a range is a mean over photon energy.", "The lowest plasmon is taken as the first energy at which ε₁ rises through zero with an ε₂ under 2, or under 5 if that zero is sharp."], "values": {"unscreened_plasma_energy_of_free_electrons_eV": 4.1, "least_unscreened_plasma_energy_over_polarisations_eV": 3.12, "polarisation_of_plasmon_and_onset": "along a", "lowest_plasmon_eV": null, "interband_onset_eV": null, "reflectance_percent": {"450 nm": 54, "550 nm": 55, "633 nm": 57, "650 nm": 58}, "permittivity_at_633_nm": {"ε1": -3.9, "ε2": 19}, "interband_ε2": {"0.5 eV": 60, "0.75 eV": 49, "1 eV": 37, "1.25 eV": 30, "1.5 eV": 24, "2 eV": 19, "3 eV": 12, "5 eV": 5.3}, "plasmonic_quality_−ε1/ε2_at_633_nm": 0.21, "colour_CIELAB": {"L*": 79, "a*": 2, "b*": 1, "C*": 2}, "sunlight_absorbed_by_an_opaque_piece_percent": 38, "daylight_through_a_10_nm_film_percent": 25, "width_of_hyperbolic_range_eV": 0.0, "absorption_of_a_small_sphere_in_water_um2_per_um3": {"400 to 700 nm": 18, "700 to 1350 nm": 5.0}, "mean_interband_ε2_from_800_to_2500_nm": 39}, "structure": {"cell": {"a": 4.065, "b": 7.433, "c": 5.692}, "sites": [["Pd", "2a", 0, 0.0608, 0], ["Pd", "2a", 0, 0.3109, 0.3848], ["Pd", "2b", 0.5, 0.194, 0.7003], ["Ga", "2b", 0.5, 0.1449, 0.2509], ["As", "2a", 0, 0.3653, 0.8092]], "relaxed_in": "r²SCAN", "starting_structure": "a calculated one from the Alexandria database"}, "ground_state": {"method": "r²SCAN", "program": "dft", "energy_above_hull_meV_per_atom": 92, "magnetic_order": "none"}, "notes_on_the_results": {"notes": ["The free electrons' plasma energy is 4.10 eV (4.8 along a, 3.1 along b and 4.2 along c). The plasmon is given for light polarised along a, where the crystal conducts best. That polarisation's ε₁ first rises through zero at 5.63 eV, but with an ε₂ of 4.9 that is too damped to count as a plasmon. With such a loss a zero counts only if its width is under a fifth of its energy, and this one's width is more than that energy. That polarisation has no plasmon up to 24 eV.", "For light polarised along a, the ε₂ of the transitions between bands is already over 1 at 0.3 eV, the lowest energy that is looked at, so no onset is given.", "At 633 nm, depending on the polarisation, it reflects 56% along a, 57% along b and 59% along c, a contrast of 3 points.", "The absorption of a small sphere of it in water has no strong, clear peak between 0.5 and 5 eV, but rises to 76 μm² per μm³ by 5 eV. The sphere's plasmon needs ε₁ near −3.5 and a small ε₂.", "From 7.53 eV to 8 eV, the highest that is looked at, ε₁ is negative for one polarisation and positive for another, and that is the widest of several such stretches. But to count as hyperbolic it has to be larger in size than ε₂ in both, and no such range is 0.05 eV wide. Within that stretch it comes nearest at 7.88 eV, where ε is 0.29 + 3.2i along a, −0.04 + 3.5i along b and −0.80 + 2.9i along c."]}, "run_times": {"this_property": ["r²SCAN single point with independent-particle optics (10 atoms, 360 k-points, 180-point k-mesh for the optics, 166 bands, k·p interpolation between the k-points): 4.3 min on 4 vCPUs (Intel Xeon)."]}}